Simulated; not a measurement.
{"formula": "YSc6Se8", "space_group": "Fm-3m", "property": "orbital make-up of the electronic states", "method": {"name": "r²SCAN, with Löwdin's projections of the states", "program": "our DFT code", "known_error": "In our tests on 61 crystals, our DFT code and VASP agreed within 0.05 eV on a centre and 1 point on a share nine times in ten, but another choice of orbitals often changes a share by 10 to 60% of itself, and typically moves a centre by 0.1 eV, or by 0.3 for an early metal's d and 0.7 for a metal's p."}, "notes": ["Our DFT code projects the states on free atoms' orbitals, made orthogonal by Löwdin's method, and our own script averages over energy, so counts and shares are approximate.", "A shell's centre is the mean energy of the middle 80% of its filled states, over all its element's atoms, and its marks are the means around their 10% and 90% points. Its count includes its share of the bonds, so a formally empty shell has one too.", "Energies are from the Fermi level, and states are counted down to −17 eV. A shell may have gaps between its marks, so its centre is a mean and needn't be a level. Weight in a distant band can pull a mark far out, and the centre too.", "Densities of states are of both spins, and are converged to about 5%, except beside narrow peaks and in dips. Those at the Fermi level are averaged over about 0.1 eV, so beside a steep edge they take in its tail.", "The rest of the states lies in shells that aren't named, such as most elements' outer s, or in no orbital, as between the atoms. Most metals' empty p shells aren't projected on, so their neighbours' counts and shares take in part of that weight.", "The d shells of Y and Sc are wide enough to take in part of the neighbours' states, so their weight in the filled states and at the Fermi level can be too high.", "These states are calculated without spin–orbit coupling, which would split Se 4p."], "structure": {"cell": {"a": 10.938}, "sites": [["Y", "4a", 0, 0, 0], ["Sc", "24d", 0, 0.25, 0.25], ["Se", "8c", 0.25, 0.25, 0.25], ["Se", "24e", 0.259, 0, 0]], "relaxed_in": "r²SCAN", "starting_structure": "a calculated one from the Alexandria database"}, "values": {"filled_shells": {"Y 4d": {"electrons_per_atom": 2.1, "centre_eV": null, "lower_mark_eV": null, "upper_mark_eV": -0.6}, "Sc 3d": {"electrons_per_atom": 1.9, "centre_eV": -3.41, "lower_mark_eV": null, "upper_mark_eV": -0.2}, "Se 4p": {"electrons_per_atom": 4.7, "centre_eV": -4.75, "lower_mark_eV": -6.3, "upper_mark_eV": -3.3}}, "states_at_the_fermi_level_per_eV_per_atom": 0.45, "mean_states_per_eV_per_atom_in_ranges_from_the_fermi_level": {"−1.5 to 0 eV": 0.22, "−0.3 to 0 eV": 0.4, "0 to 0.3 eV": 0.57, "0 to 1.5 eV": 1.21}, "shares_at_the_fermi_level_percent": {"Sc 3d": 77, "Y 4d": 10, "Se 4p": 7, "the rest": 5}, "states_at_the_fermi_level_per_eV_per_atom_of_its_element": {"Y 4d": 0.67, "Sc 3d": 0.87, "Se 4p": 0.061}}, "ground_state": {"method": "r²SCAN", "program": "our DFT code", "energy_above_hull_meV_per_atom": 24, "magnetic_order": "none"}, "notes_on_the_results": {"notes": ["Part of Y 4d lies far down, among the s bands, which pull its lower mark down to −12.5 eV, and can pull its centre too, which comes out at −4.64 eV, so neither is given as a value.", "Part of Sc 3d lies far down, among the s bands, which pull its lower mark down to −9.0 eV, so that isn't given as a value.", "Within 1.5 eV of the Fermi level the density of states, per eV and atom and averaged over about 0.1 eV, is highest (2.32) at +1.45 eV. Within 1.5 eV of the Fermi level it is lowest (0.021) at the lower end of that range."]}, "run_times": {"this_property": ["Our DFT code, r²SCAN single point with density of states (15 atoms, 6×6×6 k-mesh, 11×11×11 k-mesh for the density of states): 17 s on 16 vCPUs (AMD EPYC)."]}}